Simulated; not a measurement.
{"formula": "Hf4MnIr2", "space_group": "R-3m", "property": "magnetic ground state among collinear orders", "method": {"name": "r²SCAN", "program": "dft", "known_error": "On metals of V to Ni other than oxides and halides in our tests, it told rightly whether a magnet has a net moment or is an antiferromagnet in 82 of 96, made strong magnets' net moments 14% too large on average, and gave moments to 13 of 22 that have no magnetic order. Its competing phases and elements may have used any of our builds. Put on one zero, their energies agreed within 0.13 meV per atom in nine of ten, but about one magnetic run in fifty ended in another state."}, "notes": ["The values leave out spin–orbit coupling."], "structure": {"cell": {"a": 4.525, "c": 22.096}, "sites": [["Hf", "6c", 0, 0, 0.1251], ["Hf", "6c", 0, 0, 0.376], ["Mn", "3a", 0, 0, 0], ["Ir", "6c", 0, 0, 0.2505]], "relaxed_in": "r²SCAN", "starting_structure": "a calculated one from the Alexandria database"}, "values": {"magnetic_order": "none", "kind_of_order_is_decided_in_this_method": true, "net_moment_μB_per_formula_unit": 0.0}, "ground_state": {"method": "r²SCAN", "program": "dft", "energy_above_hull_meV_per_atom": 58}, "notes_on_the_results": {"notes": ["No lower state came from starting with parallel or opposed spins."]}}